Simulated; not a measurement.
{"formula": "Ag2CdSiSe4", "space_group": "I-42m", "property": "point defect", "of": {"defect": "N on Se's site"}, "method": {"name": "r²SCAN+rVV10 supercell at one k-point, searched from several starting structures in PBEsol, corrected for its size, and set against HSE06's band edges", "program": "VASP 6.6.1, with our DFT code for the band edges and the permittivity, and pydefect 0.10.1 for the correction", "known_error": "Twenty-four acceptors' levels were 0.26 eV from measured ones on average, and mostly too deep; formation energies were 0.5 eV off for Schottky and Frenkel pairs, nearly all in halides, and a like calculation of neutral oxygen vacancies was 0.8 eV off."}, "notes": ["Charges from +1 to −1 were calculated, in a supercell of 48 atoms whose images lie 11.0 Å apart. There, at one mean-value k-point, away from Γ, VASP relaxed nine defect structures with PBEsol, and then, with r²SCAN+rVV10, the best at each charge that the defect held. A relaxation stops, often at its first step in the second functional, once it is predicted to gain under 4 meV more in the first or 8 meV in the second, and that gain is counted. One that runs out of steps may have up to 50 meV left. The size correction (after Kumagai and Oba) uses a static permittivity of 9.1 to 10.7 by axis.", "N₂ is taken as no richer than at 1000 K and 1 bar, and all else is at 0 K.", "Only the nearest neighbours are listed, so longer bonds may be left out.", "The remaining notes are on the crystal's structure and ground state.", "Another structure of this formula, one from our own calculations in space group I-4, lies 12 meV per atom below the crystal.", "r²SCAN+rVV10 puts Cu's and Ag's filled d levels too high, so such a compound's gap is typically 0.6 to 1.1 eV too narrow, and can close."], "caution": "Some of these results are doubtful; see the notes after them.", "structure": {"cell": {"a": 5.805, "c": 12.01}, "sites": [["Ag", "4d", 0, 0.5, 0.25], ["Cd", "2a", 0, 0, 0], ["Si", "2b", 0, 0, 0.5], ["Se", "8i", 0.2217, 0.2217, 0.3846]], "relaxed_in": "r²SCAN+rVV10", "starting_structure": "a calculated one, made by putting other elements into a structure from the Materials Project or the Crystallography Open Database and relaxing it with the learned potential PET-OMat"}, "values": {"host_band_gap_eV": 1.4, "stable_charges": [0, -1], "further_charges_may_be_stable": true, "transition_levels": [{"charges": "0/-1", "above_valence_band_eV": null, "below_conduction_band_eV": null}], "formation_energy_with_fermi_level_at_valence_band_top_eV": {"0": null, "-1": 3.54}, "formation_energy_with_fermi_level_in_mid_gap_eV": 2.84, "growth_for_these_energies": {"favours_the_defect": "most", "chemical_potentials_from_elements_at_0_K_eV": {"N": -1.24, "Se": -0.01}, "in_equilibrium_with": ["the phases into which the crystal would decompose, in its place", "solid SiSe₂ (structure by analogy)", "solid Ag₈SiSe₆ from Alexandria", "solid AgSe₂ (structure by analogy)", "solid Si₃N₄ from the Materials Project"]}, "unpaired_electrons": {"0": 1, "-1": 0}}, "ground_state": {"method": "r²SCAN+rVV10", "program": "our DFT code", "energy_above_hull_meV_per_atom": 30, "magnetic_order": "none"}, "notes_on_the_results": {"notes": ["Aligned by the mean electrostatic potential, HSE06's valence-band top lies 0.38 eV below r²SCAN+rVV10's, and its conduction-band bottom 0.26 eV above r²SCAN+rVV10's, whose gap is 0.76 eV with the supercell's settings. Unless it is said below, a deep level stays put while those edges move, so its depth changes by that edge's shift.", "At a charge of 0 the hole has a wide orbital made of the band's own states, so that hole's energy is counted from the valence-band top, and moves with it from r²SCAN to HSE06. It isn't clear whether one of its orbitals shifts with a band edge from r²SCAN to HSE06, which leaves its acceptor level (between 0.08 and 0.47 eV above the valence-band top) unsettled.", "At a charge of −1, it has 1 Si at 1.67 Å, 1 Cd at 2.20 Å and 2 Ag at 2.22 Å, where Se had 1 Si at 2.29 Å, 2 Ag at 2.62 Å and 1 Cd at 2.67 Å, and lies 0.3 Å off the site. At a charge of 0, with one unpaired electron and 44% of the atoms' spin on one N and two Ag, it has 1 Si at 1.69 Å, 2 Ag at 2.18 Å and 1 Cd at 2.26 Å, where Se had 1 Si at 2.29 Å, 2 Ag at 2.62 Å and 1 Cd at 2.67 Å, and lies 0.4 Å off the site, and 2 Ag atoms have moved 0.8 Å towards the defect's site.", "These energies put the crystal 30 meV per atom above its competing phases of other formulas, which is within the functional's error, so it is taken as level with them, which narrows the chemical potentials' range or fixes them.", "These further numbers aren't settled. At a charge of 0 the search for a trapped hole found one that is bound by 0.41 eV, but only 20% of it lies on its leading atom. The distortion that traps the hole costs 0.20 eV, so that its light would peak at 0.78 eV.", "These numbers aren't settled, and are only for information. With the Fermi level at the valence-band top, the formation energy came out at 3.46 eV at a charge of 0. Counted from the valence-band top, the runs put the level (0/−1) at 0.08 eV.", "With the Fermi level at the valence-band top, the formation energy is 3.76 eV at a charge of +1. By these runs that charge is never stable, and in a larger cell the defect may not keep it."]}, "run_times": {"this_property": ["Our DFT code, r²SCAN single point, 2 runs (8 atoms): 8 s (200 k-points) and 9 s (75 k-points) on 4 vCPUs.", "Our DFT code, r²SCAN single point with band energies, 3 runs (8 atoms): from 7 s (5×5×5 k-mesh, bands at 4 k-points) to 16 s (147 k-points, bands at 71 k-points) on 4 vCPUs, summing to 34 s.", "Our DFT code, HSE06 single point with band energies (8 atoms, 75 k-points, bands at 2 k-points): 79 s on 16 vCPUs (Intel Xeon).", "Our DFT code, r²SCAN DFPT Γ-point phonons, permittivity and Born charges with their ground state (8 atoms, 147 k-points, 8×8×8 k-mesh for the density and further k-points of its own for the field's response): 8.8 min on 4 vCPUs (Intel Xeon Platinum 8259CL).", "pydefect, finite-size charge corrections, 12 runs: 2 to 5 s each on 4 vCPUs (Intel Xeon), summing to 32 s.", "Its runs, timed or not, include those on the perfect crystal, and any on an element, but not those behind its hull of competing phases."]}}